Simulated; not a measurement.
{"formula": "C4H6ClLiO6", "space_group": "P-1", "property": "electric field gradients and quadrupole couplings", "method": {"name": "r²SCAN+rVV10", "program": "dft", "known_error": "In our tests on 74 crystals, 83 quadrupole couplings of various elements lay typically 10% from the measured ones, and within 25% four times in five, though small ones can be far off."}, "notes": ["The gradients are for atoms at rest. Vzz is the tensor's principal value of largest size. A coupling is the size of eQVzz/h, for the isotope's tabulated quadrupole moment Q (Stone, IAEA, INDC(NDS)-0833, 2021). A site's number counts its element's sites in the structure's order.", "Our tests had no ²H. Where water or a CH₃, NH₃ or NH₄ group turns, a measured coupling is an average, and can be far smaller.", "The remaining notes are on the crystal's structure and ground state.", "The gap in r²SCAN+rVV10 is typically 20 to 30% too narrow, by our tests."], "caution": "Some of these results are doubtful; see the notes after them.", "values": {"sites": {"Li": {"Vzz_1e21_V_per_m2": 0.04, "asymmetry": 0.87, "isotope": "7Li", "quadrupole_coupling_size_MHz": 0.039, "highest_NQR_line_MHz": 0.022}, "H1": {"Vzz_1e21_V_per_m2": 2.73, "asymmetry": 0.07, "isotope": "2H", "quadrupole_coupling_size_MHz": 0.189, "highest_NQR_line_MHz": 0.145}, "H2": {"Vzz_1e21_V_per_m2": 2.72, "asymmetry": 0.01, "isotope": "2H", "quadrupole_coupling_size_MHz": 0.188, "highest_NQR_line_MHz": 0.142}, "H3": {"Vzz_1e21_V_per_m2": 2.77, "asymmetry": 0.03, "isotope": "2H", "quadrupole_coupling_size_MHz": 0.192, "highest_NQR_line_MHz": 0.145}, "H4": {"Vzz_1e21_V_per_m2": 2.72, "asymmetry": 0.07, "isotope": "2H", "quadrupole_coupling_size_MHz": 0.188, "highest_NQR_line_MHz": 0.144}, "H5": {"Vzz_1e21_V_per_m2": 2.8, "asymmetry": 0.01, "isotope": "2H", "quadrupole_coupling_size_MHz": 0.194, "highest_NQR_line_MHz": 0.146}, "H6": {"Vzz_1e21_V_per_m2": 2.69, "asymmetry": 0.02, "isotope": "2H", "quadrupole_coupling_size_MHz": 0.186, "highest_NQR_line_MHz": 0.141}, "C1": {"Vzz_1e21_V_per_m2": 4.33, "asymmetry": 0.84}, "C2": {"Vzz_1e21_V_per_m2": 5.61, "asymmetry": 0.15}, "C3": {"Vzz_1e21_V_per_m2": 1.13, "asymmetry": 0.89}, "C4": {"Vzz_1e21_V_per_m2": 1.21, "asymmetry": 0.69}, "O1": {"Vzz_1e21_V_per_m2": 13.5, "asymmetry": 0.36, "isotope": "17O", "quadrupole_coupling_size_MHz": 8.35, "highest_NQR_line_MHz": 2.44}, "O2": {"Vzz_1e21_V_per_m2": -12.8, "asymmetry": 0.54, "isotope": "17O", "quadrupole_coupling_size_MHz": 7.9, "highest_NQR_line_MHz": 2.25}, "O3": {"Vzz_1e21_V_per_m2": 20.0, "asymmetry": 0.04, "isotope": "17O", "quadrupole_coupling_size_MHz": 12.4, "highest_NQR_line_MHz": 3.72}, "O4": {"Vzz_1e21_V_per_m2": 19.2, "asymmetry": 0.04, "isotope": "17O", "quadrupole_coupling_size_MHz": 11.9, "highest_NQR_line_MHz": 3.57}, "O5": {"Vzz_1e21_V_per_m2": 20.0, "asymmetry": 0.05, "isotope": "17O", "quadrupole_coupling_size_MHz": 12.4, "highest_NQR_line_MHz": 3.72}, "O6": {"Vzz_1e21_V_per_m2": 19.3, "asymmetry": 0.03, "isotope": "17O", "quadrupole_coupling_size_MHz": 11.9, "highest_NQR_line_MHz": 3.58}, "Cl": {"Vzz_1e21_V_per_m2": -1.62, "asymmetry": 0.9, "Vzz_axis": "at 34° to its shortest bond (to O)", "isotope": "35Cl", "quadrupole_coupling_size_MHz": 3.21, "highest_NQR_line_MHz": 1.81}}}, "structure": {"cell": {"a": 4.95, "b": 7.868, "c": 9.58, "alpha": 88.69, "beta": 81.65, "gamma": 73.31}, "sites": [["Li", "2i", 0.0702, 0.1236, 0.4063], ["H", "2i", -0.0015, 0.2229, 0.0316], ["H", "2i", 0.0212, 0.4683, 0.8745], ["H", "2i", 0.1891, 0.3955, 0.6252], ["H", "2i", 0.3311, 0.0861, 0.9445], ["H", "2i", 0.3895, 0.3788, 0.8855], ["H", "2i", 0.4621, 0.209, 0.6644], ["C", "2i", 0.0572, 0.171, 0.706], ["C", "2i", 0.1394, 0.1927, 0.9319], ["C", "2i", 0.2039, 0.3504, 0.8544], ["C", "2i", 0.2441, 0.2903, 0.7007], ["O", "2i", 0.0108, 0.8781, 0.1643], ["O", "2i", 0.0303, 0.8844, 0.3926], ["O", "2i", 0.1848, 0.7171, 0.7022], ["O", "2i", 0.3371, 0.4606, 0.3497], ["O", "2i", 0.4485, 0.1468, 0.3584], ["O", "2i", 0.4919, 0.2879, 0.1383], ["Cl", "2i", 0.4806, 0.7026, 0.7151]], "relaxed_in": "r²SCAN+rVV10", "starting_structure": "a measured one from the Crystallography Open Database"}, "ground_state": {"method": "r²SCAN+rVV10", "program": "dft", "energy_above_hull_meV_per_atom": 595, "magnetic_order": "none"}, "notes_on_the_results": {"notes": ["By Löwdin's projections, Cl's p orbital along the axis of Vzz holds 1.00 electrons, and the two across it 1.01 each on average. These counts move charge from anions to cations, so they compare only between sites with like neighbours, and to about 0.03 electron. In our tests an imbalance of under 0.2 electron followed the gradient poorly.", "Where the asymmetry is near 1, Vzz's sign and axis say little."]}, "run_times": {"this_property": ["r²SCAN+rVV10 single point with electric field gradients (36 atoms, 112 k-points): 18 s on 16 vCPUs (AMD EPYC).", "r²SCAN+rVV10 single point (36 atoms, 112 k-points): 23 s on 16 vCPUs (AMD EPYC).", "Together these used 11 vCPU-minutes."]}}